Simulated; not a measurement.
{"material": "P6₂22 TaGe₂(0001) on R-3m PdCoO₂(0001)", "family": "joints between two conductors", "design": {"substrate": "PdCoO2", "film": "TaGe2", "fit": 1}, "method": "One abrupt interface between two stoichiometric slabs in vacuum, at 0 K, with the film strained to the substrate. Indices are on the axes of each space group's standard setting. Each crystal was relaxed beforehand in r²SCAN+rVV10 in VASP. The learned potential PET-MAD ranked its faces and endings, and with D3 chose the arrangement, and but for magnetic metals and some other magnets set the film's thinning and inner displacements and each slab's far face, which DFT holds as they are. r²SCAN+rVV10 in our DFT code (PAW, 480 eV, dipole correction) relaxed up to 6 Å on each side of the interface, and the same atoms of each slab alone, for up to three pairs of endings. The values are those of the pair with the highest work of separation less the cost of its two cuts, which is the potential's less what the bare slabs gain in DFT.", "check_against_measurements": {"summary": "The works were compared with published values for 30 pairs. The 6 pairs of solid elements, whose values rest on estimated surface energies, were 0.27 J/m² off (root mean square), but the 24 of a metal on a carbide, nitride or boride, mostly measured as liquid drops and then raised by 28% (the median by which the solid metals' calculated surface energies exceed their liquids' measured surface tensions), were 1.3 J/m² too high on average, and their differences hardly beat predicting none (1.15 against 1.26 J/m²). The work functions of 41 faces, nearly all of elements, were 0.31 eV off, and 0.11 eV too low on average. Works between other compounds, and the distance, are unchecked. About a fifth of the library was added after this comparison: most of its magnets, ordered alloys and semimetals, every crystal of over 24 atoms, and those with Pr, Nd or a noble gas.", "properties": {"work of separation": {"bar": "missed, with an error in a change of 1.18 J/m², against a bar of 0.45 and 1.44 for predicting no change", "least_change_taken_as_resolved": "1.45 J/m²"}, "contact potential": {"bar": "missed, with an error in a change of 0.41 eV, against a bar of 0.30 and 0.82 for predicting no change", "least_change_taken_as_resolved": "0.45 eV"}}}, "warnings": ["Nothing tests how far the two crystals would react in time, or whether this interface could be grown. Other faces, endings or oxygen contents can give very different values."], "substrate": {"formula": "PdCoO2", "space_group": "R-3m", "lattice_lengths_A": [2.817, 2.817, 17.74], "face": "(0001)", "cells_in_the_ending": 1, "outer_planes_before_relaxing": "Pd, O at 2.0 Å, Co at 3.0 Å", "on_the_relaxed_bare_face": "each element's outermost atom lies at a depth of 0.0 Å for Pd, 2.0 Å for O and 3.0 Å for Co", "bare_work_function_eV": 4.51}, "film": {"formula": "TaGe2", "space_group": "P6_222", "lattice_lengths_A": [4.948, 4.948, 6.731], "face": "(0001)", "cells_in_the_ending": 1, "outer_planes_before_relaxing": "TaGe₂, TaGe₂ at 2.2 Å", "on_the_relaxed_bare_face": "each element's outermost atom lies at a depth of 0.0 Å for Ge and 0.4 Å for Ta", "note": "The lattice lengths are the unstrained crystal's, and the bare levels the strained film's.", "bare_work_function_eV": 4.49}, "fit": "1 cell of TaGe₂(0001) on 3 of PdCoO₂(0001), with [2-1-10] along [10-10], in 20.6 Å² and 42 atoms; the film is strained by −1.4% and −1.4% in the plane and +0.8% along its normal", "values": {"work_of_separation_J_per_m2": 5.27, "shortest_distance_across_A": 2.49, "contact_potential_eV": -0.02}, "standard_errors": {}, "definitions": {"work_of_separation_J_per_m2": "The energy to part the interface into two relaxed slabs, with the film still strained.", "shortest_distance_across_A": "The shortest distance between an atom of the substrate and one of the film.", "contact_potential_eV": "The film's work function less the substrate's, on the bare faces that join."}, "search": ["the learned potential PET-MAD, with D3's dispersion, relaxed 32 placings of 2 pairs of endings, and has a work of separation of 5.03 J/m² for this one", "PdCoO₂ ends, before relaxing and in one cell of its face, in Pd, O at 2.0 Å, Co at 3.0 Å", "TaGe₂ ends, before relaxing and in one cell of its face, in TaGe₂, TaGe₂ at 2.2 Å", "TaGe₂ is chiral, and the search may have laid it in either hand"], "other_endings": ["in the same DFT with PdCoO₂ ending in O, Co at 1.0 Å, O at 1.9 Å, which ranks 1.37 J/m² behind: contact potential −3.39 eV and work of separation 3.88 J/m², with a bare work function of 7.88 eV for PdCoO₂ and Ge–O nearest across (its joined cell's furthest atom, of Ge, moved 0.20 Å)"], "bonding": "shortest distance across 2.49 Å (Ge–Pd, the film's atom first); contacts within 1.17 times their covalent radii and 0.7 Å of both atoms' shortest: Ge–Pd 29.1 per nm² at 2.49–2.62 Å, Ta–Pd 14.6 per nm² at 2.69–2.79 Å", "structure": {"cell_A": [[0.0, 4.879, 0.0], [-4.226, -2.44, 0.0], [0.0, 0.0, 38.4]], "symbols": "O Co O Pd O Co O Pd O Co O Pd O Co O Pd O Co O Pd O Co O Pd Ta Ge Ge Ta Ge Ge Ta Ge Ge Ta Ge Ge Ta Ge Ge Ta Ge Ge", "substrate_atoms": 24, "positions_from_the_learned_potential_A": [[-1.41, 0.82, 7.57], [-2.82, 1.63, 8.43], [-4.22, -2.43, 9.42], [-4.22, -2.44, 11.38], [-0.0, 0.0, 13.38], [-1.41, 0.81, 14.33], [-2.82, 1.63, 15.28], [-2.83, 1.59, 17.4], [-2.82, -1.62, 7.57], [-4.23, -0.81, 8.43], [-1.41, 2.45, 9.42], [-1.41, 2.44, 11.38], [-1.41, 2.44, 13.38], [-2.82, -1.63, 14.33], [-4.22, -0.81, 15.27], [-0.04, 1.61, 17.38], [-4.22, 0.82, 7.57], [-1.41, -0.81, 8.43], [-2.82, 0.01, 9.42], [-2.81, 0.0, 11.38], [-2.82, 0.0, 13.38], [-0.0, 3.25, 14.33], [-1.41, 4.06, 15.28], [-1.44, -0.8, 17.4], [-1.37, 3.28, 30.58], [-2.77, 0.81, 30.83], [-4.2, -1.58, 30.83], [-3.49, -0.39, 28.45], [-0.63, -0.36, 28.47], [-2.12, 2.02, 28.48], [-1.38, 0.83, 26.22], [-4.18, 0.86, 26.22], [-2.79, 3.25, 26.22], [-1.37, 3.27, 23.98], [-2.79, 0.85, 23.96], [-4.18, -1.63, 23.96], [-3.49, -0.38, 21.68], [-0.63, 4.45, 21.73], [-2.12, 2.09, 21.74], [-1.36, 0.85, 19.61], [-4.21, 0.81, 19.33], [-2.8, -1.61, 19.34]], "relaxed_positions_A": [[-1.41, 0.82, 7.57], [-2.82, 1.63, 8.43], [-4.22, -2.43, 9.42], [-4.22, -2.44, 11.38], [0.0, -0.0, 13.37], [-1.41, 0.81, 14.33], [-2.82, 1.63, 15.3], [-2.8, 1.54, 17.43], [-2.82, -1.62, 7.57], [-4.23, -0.81, 8.43], [-1.41, 2.45, 9.42], [-1.41, 2.44, 11.38], [-1.41, 2.44, 13.37], [-2.82, -1.63, 14.33], [-4.22, -0.81, 15.28], [-0.02, 1.58, 17.39], [-4.22, 0.82, 7.57], [-1.41, -0.81, 8.43], [-2.82, 0.01, 9.42], [-2.81, 0.0, 11.38], [-2.82, -0.0, 13.37], [0.0, 3.25, 14.33], [-1.4, 4.06, 15.3], [-1.43, -0.81, 17.44], [-1.38, 3.27, 30.66], [-2.78, 0.81, 30.92], [-4.21, -1.58, 30.91], [-3.5, -0.39, 28.54], [-0.64, -0.36, 28.56], [-2.13, 2.02, 28.56], [-1.39, 0.83, 26.31], [-4.19, 0.86, 26.31], [-2.81, 3.25, 26.31], [-1.39, 3.28, 24.05], [-2.8, 0.86, 24.03], [-4.2, -1.62, 24.04], [-3.51, -0.38, 21.74], [-0.65, 4.49, 21.8], [-2.14, 2.08, 21.79], [-1.31, 0.89, 19.65], [-4.18, 0.82, 19.38], [-2.79, -1.59, 19.39]], "largest_force_eV_per_A": 0.035}, "run_times": ["structure search with the learned potential PET-MAD and D3 (42 atoms): 125 s on 16 vCPUs (AMD EPYC).", "r²SCAN+rVV10 relaxation of a slab in our DFT code, 5 runs (18 to 42 atoms): 28 to 212 s each on 16 vCPUs (AMD EPYC, Intel Xeon).", "r²SCAN+rVV10 single point of a slab in our DFT code, 5 runs (18 to 42 atoms): 25 to 255 s each on 16 vCPUs (AMD EPYC, Intel Xeon)."]}